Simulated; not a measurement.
{"formula": "AlTa(PO4)2(SO4)", "space_group": "Cc", "property": "second-order optical susceptibility", "method": {"name": "r²SCAN perturbation theory to third order, for the electrons at low frequency with the ions held", "program": "The DFT code, with our own scripts for the figures over directions", "known_error": "In our tests on 17 crystals with gaps over 1.5 eV in r²SCAN, a main entry was typically 15% from the one measured with infrared light and at worst 3 times it, in NaNO₂, and small entries were far rougher."}, "notes": ["The response has local fields but no excitons, and keeps r²SCAN's own gap, which is about 4.0 eV on its k-mesh, though a mesh can miss the band edges.", "d is half of χ⁽²⁾, in Voigt's notation with x along a, y along b and z normal to both. Symmetry, and Kleinman's at low frequency, gives the entries that aren't listed, and all change sign in the inverted crystal.", "A powder's d is Kurtz and Perry's root mean square over orientations, which ignores phase matching. The largest d is a size, without its sign.", "Miller's ratio is the powder's d over the cube of the mean linear susceptibility.", "The values leave out spin–orbit coupling.", "The remaining notes are on the crystal's structure and ground state.", "In a wide-gap oxide of Ti, V, Nb, Ta, Mo or W, the gap in r²SCAN is typically 0 to 15% below the measured edge of absorption, by our tests."], "structure": {"cell": {"a": 14.701, "b": 8.468, "c": 8.758, "beta": 124.3}, "sites": [["Al", "4a", -0.003, 0.2479, -0.0013], ["Ta", "4a", 0.217, 0.2587, 0.6467], ["P", "4a", 0.0934, 0.4697, 0.8118], ["P", "4a", 0.4675, 0.4091, 0.8063], ["S", "4a", 0.254, 0.1159, 0.3194], ["O", "4a", 0.0311, 0.3689, 0.8616], ["O", "4a", 0.024, 0.424, 0.1493], ["O", "4a", 0.0717, 0.1712, 0.4741], ["O", "4a", 0.1518, 0.1801, 0.1647], ["O", "4a", 0.1682, 0.3623, 0.7792], ["O", "4a", 0.1822, 0.4319, 0.483], ["O", "4a", 0.2638, 0.1329, 0.4963], ["O", "4a", 0.258, 0.0588, 0.798], ["O", "4a", 0.346, 0.1889, 0.3283], ["O", "4a", 0.3685, 0.3284, 0.7974], ["O", "4a", 0.4696, 0.4182, 0.3427], ["O", "4a", 0.4596, 0.3739, 0.631]], "relaxed_in": "r²SCAN", "starting_structure": "a calculated one from the Materials Project"}, "values": {"powder_d_pm_per_V": 1.49, "largest_d_with_pump_and_harmonic_polarised_alike_pm_per_V": 2.22, "light_polarised_for_that_d": "at θ = 72° from z and φ = 0° from x", "d_pm_per_V": {"d33": -2.06, "d11": 1.52, "d31": 1.33, "d12": -1.15, "d32": 0.8, "d13": -0.55}, "refractive_indices_for_light_polarised": {"at θ = 20° from z and φ = 180° from x": 1.658, "along b": 1.683, "at θ = 70° from z and φ = 0° from x": 1.7}, "miller_ratio_pm_per_V": 0.246}, "ground_state": {"method": "r²SCAN", "program": "dft", "energy_above_hull_meV_per_atom": 25, "magnetic_order": "none"}, "run_times": {"this_property": ["r²SCAN DFPT Raman tensors and χ⁽²⁾ with their ground state (34 atoms, 2×2×2 k-mesh, 3×3×3 k-mesh for the density and further k-points of its own for the field's response): 1.8 min on 16 vCPUs (AMD EPYC)."]}}